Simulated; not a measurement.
{"series": "Wet etching by HCl, with 3 further water molecules: Si(OH)–NHSiH₃, with OH or NHSiH₃ on the centre", "what_changes": "the number of NHSiH₃ groups on the centre", "about": "These values are gathered from the members' own records, and the series may have further members that aren't given here. A pair of members is compared in the methods that have both. The methods disagree on it if two put it in opposite orders, each by more than any stated margin, and it's otherwise too close to tell if one is within that margin. Signs are counted likewise. A percentage is null where the mean size is within the margin. Agreement between methods doesn't show that they're right.", "quantities": [{"quantity": "the free-energy barrier at 25 °C, in kJ/mol, as the largest rise from the separate reactants, their complex or an intermediate", "methods_and_checks": ["Each cluster is a free molecule, whose name gives the bond that breaks after a dash, or as atoms 1 and 2 of its SMILES, and one step's rate isn't a film's etch rate. The functionals' values are def2-TZVPD single points by PySCF 2.15.1, in SMD water unless another continuum is named, on B3LYP-D4's structures, which a learned potential proposed, and with B3LYP-D4's vibrations. Any CCSD(T) is Psi4 1.11's DLPNO, with MP2's correction to the basis limit and ωB97M-V's solvation. The separate reactants are the cluster alone, and the etchant with its waters, each at 1 mol/L but for water, which is pure. Every method's barrier is along the path whose top is the lowest found by ωB97M-V, though it may start from a minimum beside that path, and every method's highest free energy is on that same path, which needn't be the lowest by the other methods. These calculations missed their check against measurements. ωB97M-V's barriers are 13 kJ/mol (17%) off on average for molecules in water, and order 49 of 53 clearly different pairs rightly, but its differences are about as far off as the measured ones are large. Against films' etch rates it's 27 kJ/mol (30%) off for Si, Ge and their compounds, and 44 (54%) too low for metals' oxides. It orders only 24 of 35 clear pairs of films rightly, and wrongly makes nitride faster than silica in dilute HF, and Ge slower than Si in H₂O₂.", "The etchant's parts start together, and the cost of bringing them together from a dilute bath is left out."], "members": [{"member": "Si(OH)₃–NHSiH₃", "note": "Associative. Its zero leaves out the coming together of Cl⁻ and H₃O⁺ from a dilute bath, whose free energy is +22 kJ/mol by ωB97M-V at 1 mol/L, from three waters round each.", "ωB97M-V": 44.0, "LC-ωPBE-D3(BJ)": 49.9, "CCSD(T)": 46.2}, {"member": "Si(NHSiH₃)₂(OH)–NHSiH₃", "note": "Associative. Its zero leaves out the coming together of Cl⁻ and H₃O⁺ from a dilute bath, whose free energy is +22 kJ/mol by ωB97M-V at 1 mol/L, from three waters round each.", "ωB97M-V": 42.3, "PBE0-D3(BJ)": 52.7, "r²SCAN-D4": 52.2, "LC-ωPBE-D3(BJ)": 47.1, "ωB97M-V in C-PCM": 44.3}]}, {"quantity": "the path's highest free energy above the separate reactants at 25 °C, in kJ/mol", "methods_and_checks": ["Each cluster is a free molecule, whose name gives the bond that breaks after a dash, or as atoms 1 and 2 of its SMILES, and one step's rate isn't a film's etch rate. The functionals' values are def2-TZVPD single points by PySCF 2.15.1, in SMD water unless another continuum is named, on B3LYP-D4's structures, which a learned potential proposed, and with B3LYP-D4's vibrations. Any CCSD(T) is Psi4 1.11's DLPNO, with MP2's correction to the basis limit and ωB97M-V's solvation. The separate reactants are the cluster alone, and the etchant with its waters, each at 1 mol/L but for water, which is pure. Every method's barrier is along the path whose top is the lowest found by ωB97M-V, though it may start from a minimum beside that path, and every method's highest free energy is on that same path, which needn't be the lowest by the other methods. These calculations missed their check against measurements. ωB97M-V's barriers are 13 kJ/mol (17%) off on average for molecules in water, and order 49 of 53 clearly different pairs rightly, but its differences are about as far off as the measured ones are large. Against films' etch rates it's 27 kJ/mol (30%) off for Si, Ge and their compounds, and 44 (54%) too low for metals' oxides. It orders only 24 of 35 clear pairs of films rightly, and wrongly makes nitride faster than silica in dilute HF, and Ge slower than Si in H₂O₂.", "The etchant's parts start together, and the cost of bringing them together from a dilute bath is left out."], "members": [{"member": "Si(OH)₃–NHSiH₃", "ωB97M-V": 40.9, "LC-ωPBE-D3(BJ)": 45.0, "CCSD(T)": 39.9}, {"member": "Si(NHSiH₃)₂(OH)–NHSiH₃", "ωB97M-V": 42.3, "PBE0-D3(BJ)": 52.7, "r²SCAN-D4": 52.2, "LC-ωPBE-D3(BJ)": 47.1, "ωB97M-V in C-PCM": 41.4}]}, {"quantity": "the free energy of the whole reaction with the neutral reagent, between separate molecules with no explicit water at 25 °C, in kJ/mol", "methods_and_checks": ["Each cluster is a free molecule, whose name gives the bond that breaks after a dash, or as atoms 1 and 2 of its SMILES, and one step's rate isn't a film's etch rate. The functionals' values are def2-TZVPD single points by PySCF 2.15.1, in SMD water unless another continuum is named, on B3LYP-D4's structures, which a learned potential proposed, and with B3LYP-D4's vibrations. Any CCSD(T) is Psi4 1.11's DLPNO, with MP2's correction to the basis limit and ωB97M-V's solvation. The separate reactants are the cluster alone, and the etchant with its waters, each at 1 mol/L but for water, which is pure.", "Against eight measured equilibria, ωB97M-V's net reactions are 28 kJ/mol (109%) too favourable for the four in which HF replaces a borate's OH, and 6 (47%) off on average for the rest."], "members": [{"member": "Si(OH)₃–NHSiH₃", "ωB97M-V": -27.7, "PBE0-D3(BJ)": -30.5, "r²SCAN-D4": -31.1, "LC-ωPBE-D3(BJ)": -25.6, "CCSD(T)": -26.1, "ωB97M-V in C-PCM": -26.3}, {"member": "Si(NHSiH₃)₂(OH)–NHSiH₃", "ωB97M-V": -30.8, "PBE0-D3(BJ)": -31.5, "r²SCAN-D4": -33.4, "LC-ωPBE-D3(BJ)": -25.9, "CCSD(T)": -31.3, "ωB97M-V in C-PCM": -29.5}], "agreement": {"margin": 4.0, "all methods": {"on_each_member's_sign": {"agree": 2, "disagree": 0}, "on_each_pair's_order": {"agree": 0, "disagree": 0, "too_close_to_tell": 1}}, "PBE0-D3(BJ) against ωB97M-V": {"on_each_member's_sign": {"agree": 2, "disagree": 0}, "on_each_pair's_order": {"agree": 0, "disagree": 0, "too_close_to_tell": 1}, "mean_difference": -1.75, "mean_absolute_difference_as_percent_of_the_mean_size": 6.0, "mean_absolute_difference_in_changes_between_members_as_percent_of_their_mean_size": null}, "r²SCAN-D4 against ωB97M-V": {"on_each_member's_sign": {"agree": 2, "disagree": 0}, "on_each_pair's_order": {"agree": 0, "disagree": 0, "too_close_to_tell": 1}, "mean_difference": -3.0, "mean_absolute_difference_as_percent_of_the_mean_size": 10.3, "mean_absolute_difference_in_changes_between_members_as_percent_of_their_mean_size": null}, "LC-ωPBE-D3(BJ) against ωB97M-V": {"on_each_member's_sign": {"agree": 2, "disagree": 0}, "on_each_pair's_order": {"agree": 0, "disagree": 0, "too_close_to_tell": 1}, "mean_difference": 3.5, "mean_absolute_difference_as_percent_of_the_mean_size": 12.0, "mean_absolute_difference_in_changes_between_members_as_percent_of_their_mean_size": null}, "CCSD(T) against ωB97M-V": {"on_each_member's_sign": {"agree": 2, "disagree": 0}, "on_each_pair's_order": {"agree": 0, "disagree": 0, "too_close_to_tell": 1}, "mean_difference": 0.55, "mean_absolute_difference_as_percent_of_the_mean_size": 3.6, "mean_absolute_difference_in_changes_between_members_as_percent_of_their_mean_size": null}, "ωB97M-V in C-PCM against ωB97M-V": {"on_each_member's_sign": {"agree": 2, "disagree": 0}, "on_each_pair's_order": {"agree": 0, "disagree": 0, "too_close_to_tell": 1}, "mean_difference": 1.35, "mean_absolute_difference_as_percent_of_the_mean_size": 4.6, "mean_absolute_difference_in_changes_between_members_as_percent_of_their_mean_size": null}}}]}